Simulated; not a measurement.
{"formula": "MgZn2Ga2", "space_group": "I4/mmm", "property": "relaxed structure and formation energy", "method": {"name": "r²SCAN", "program": "dft", "known_error": "On alloys and other crystals with few anions or none in our tests, it missed measured formation enthalpies by 0.05 eV per atom and volumes by 1.5% on average. Its competing phases and elements may have used any of our builds. Put on one zero, their energies agreed within 0.13 meV per atom in nine of ten, but about one magnetic run in fifty ended in another state."}, "notes": ["A learned potential took the relaxation's first steps, and DFT finished it. No distortion of lower symmetry was looked for, except any that an order of spins or orbitals brings, so the crystal may be unstable against one.", "The hull is built from a list of measured and predicted phases of these elements, in the same method. Most of those were relaxed by a learned potential and then loosely by DFT, which in a few left the potential's cell as it was.", "The states at the Fermi level are averaged over about 0.1 eV.", "The formation energy is relative to hcp Mg, hcp Zn and α-Ga.", "Our list of phases has no other structure of this formula, so none was compared."], "structure": {"cell": {"a": 3.93, "c": 11.299}, "sites": [["Mg", "2a", 0, 0, 0], ["Zn", "4d", 0, 0.5, 0.25], ["Ga", "4e", 0, 0, 0.3927]], "relaxed_in": "r²SCAN", "before_relaxation": {"source": "a calculated one from the Alexandria database", "space_group": "I4/mmm", "cell": {"a": 3.973, "c": 11.564}, "sites": [["Mg", "2a", 0, 0, 0], ["Zn", "4d", 0, 0.5, 0.25], ["Ga", "4e", 0, 0, 0.3939]]}}, "values": {"formation_energy_eV_per_atom": -0.055, "energy_above_hull_meV_per_atom": 46, "cohesive_energy_eV_per_atom": 2.12, "band_gap_eV": 0.0, "states_at_fermi_level_per_eV_per_atom": 0.23, "unenhanced_sommerfeld_coefficient_mJ_per_K2_per_mol_of_atoms": 0.55, "density_g_per_cm3": 5.6, "volume_Å3_per_atom": 17.45, "magnetic_order": "none", "dimensions_of_bonding": 3, "is_polar": false, "nearest_neighbours_Å": {"Ga–Ga": 2.43, "Zn–Ga": 2.54, "Mg–Ga": 3.03}, "neighbours": {"Mg": "8 Ga at 3.03 Å and 8 Zn at 3.44 Å", "Zn": "4 Ga at 2.54 Å, 4 Zn at 2.78 Å and 4 Mg at 3.44 Å", "Ga": "1 Ga at 2.43 Å, 4 Zn at 2.54 Å and 4 Mg at 3.03 Å"}, "shortest_distances_of_other_pairs_Å": {"Mg–Mg": 3.93}, "lowest_mixture_of_other_formulas": [{"formula": "Mg2Zn11", "space_group": "Pm-3", "share_of_atoms": 0.473, "formation_energy_eV_per_atom": -0.084, "structure_is_from": "the Materials Project"}, {"formula": "Mg2Ga5", "space_group": "I4/mmm", "share_of_atoms": 0.446, "formation_energy_eV_per_atom": -0.137, "structure_is_from": "the Materials Project"}, {"formula": "Ga", "share_of_atoms": 0.082}], "energy_above_that_mixture_meV_per_atom": 46}, "notes_on_the_results": {"notes": ["No lower state came from starting with parallel spins."]}, "run_times": {"relaxation_and_ground_state": ["The learned potential PET-MAD, first guess at the structure, which DFT may not use (5 atoms): 9 s on 4 vCPUs (Intel Xeon).", "r²SCAN single point, 5 runs (5 atoms): from 7 s (100 k-points, spin-polarised) to 12 s (400 k-points, spin-polarised, light settings) on 4 vCPUs (Intel Xeon), summing to 44 s.", "r²SCAN relaxation, 2 runs (5 atoms, 6 steps): 12 s (512 k-points) and 27 s (972 k-points) on 4 vCPUs (Intel Xeon).", "r²SCAN single point with band energies (5 atoms, 512 k-points, bands at 210 k-points): 23 s on 4 vCPUs (Intel Xeon).", "Together these used 7.7 vCPU-minutes."]}}